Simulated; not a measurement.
{"formula": "LaAlO3", "space_group": "R-3c", "property": "relaxed structure and ground state", "method": {"name": "BLYP", "program": "dft", "in_general": "The crystal is relaxed with density functional theory in a plane-wave PAW code, using BLYP, a GGA functional, with spin. DFT starts from a learned potential's guess (PET-MAD or PET-OMat) where that lies near the starting structure, and from the starting structure too where the guess goes far. A few collinear magnetic orders are tried wherever a moment survives, and the relaxation keeps the starting symmetry unless such an order lowers it. All this is at 0 K, for perfectly ordered crystals, without zero-point energy, spin–orbit coupling, a Hubbard U or long-range dispersion forces."}, "structure": {"cell": {"a": 5.468, "c": 13.325}, "sites": [["La", "6a", 0, 0, 0.25], ["Al", "6b", 0, 0, 0], ["O", "18e", 0.4597, 0, 0.25]], "relaxed_in": "BLYP", "starting_structure": "a measured one from the Crystallography Open Database", "before_relaxation": {"space_group": "R-3c", "cell": {"a": 5.36, "c": 13.086}, "sites": [["La", "6a", 0, 0, 0.25], ["Al", "6b", 0, 0, 0], ["O", "18e", 0.4719, 0, 0.25]]}}, "values": {"volume_Å3_per_atom": 11.5, "density_g_per_cm3": 6.18, "formation_energy_eV_per_atom": -3.404, "band_gap_eV": 4.11, "least_direct_gap_eV": 4.18, "magnetic_order": "none"}, "measured": ["Measured at an unlisted temperature: a = 5.360 Å and c = 13.086 Å (Journal of Physics: Condensed Matter 12, 349, 2000; COD 1521190). The relaxed volume is 6.0% larger. In the measured cell, the relaxed fractional coordinates put every atom within 0.07 Å of its measured place."], "notes_on_the_results": {"notes": ["Relaxed LaAlO₃: space group R-3c, 10 atoms in the primitive cell, 11.50 Å³ per atom, 6.18 g/cm³", "Neighbours: La has 12 O (3 at 2.51, 6 at 2.73 and 3 at 2.95 Å) [LaO₁₂ cuboctahedron]. Al has 6 O at 1.94 Å [AlO₆ octahedron]. O has 2 Al at 1.94 Å (167° apart) and 4 La (1 at 2.51, 2 at 2.73 and 1 at 2.95 Å). The shortest La–Al distance is 3.33 Å, La–La 3.86 Å and Al–Al 3.86 Å.", "Formation energy: −3.404 eV per atom, from double hcp La (space group P6_3/mmc), fcc Al (space group Fm-3m) and O₂ molecules.", "Magnetism: no moments survive from a start with parallel spins.", "Band gap (BLYP): 4.11 eV, indirect, from the zone-boundary point k = (0, 0.5, 1) to Γ. The least direct gap is 4.18 eV, at Γ. Here k is in the reciprocal axes of the conventional cell."]}, "run_times": {"this_calculation": ["BLYP single point, 2 runs (10 atoms): 3 s (108 k-points, spin-polarised) and 4 s (7×7×7 k-mesh) on 4 vCPUs (AMD EPYC).", "BLYP relaxation (10 atoms, 108 k-points, 7 steps): 5 s on 4 vCPUs (AMD EPYC).", "BLYP single point with band energies, 2 runs (10 atoms, 108 k-points): 3 s (bands at 8 k-points) and 4 s (bands at 66 k-points) on 4 vCPUs (AMD EPYC).", "Together these used 76 vCPU-seconds."]}}